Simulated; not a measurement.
{"formula": "Cu14ZnGa", "space_group": "Amm2", "property": "Bader charges", "method": {"name": "r²SCAN, with Bader's analysis of the density", "program": "our DFT code", "known_error": "In our tests on over 100 crystals, our DFT code's and VASP's mean charges of an element differed by 0.01 e in the median, and by about 0.3 e at most, in perchlorates, where our DFT code's match a calculation with all the electrons."}, "notes": ["Sites are numbered by element in the order of the structure's list, and are given only where an element's atoms differ by 0.05 e or more.", "A Bader charge is not an oxidation state: in a salt it's usually smaller, and in an alloy it also counts how the atoms share the space.", "Our own script averages the atoms' charges, and gives any maximum of the density on a bond between two like atoms of a non-metal or metalloid to those atoms.", "Electrons between the atoms, as in an electride, count as an atom's unless the density has a maximum there."], "values": {"mean_charges_e": {"Cu": -0.03, "Zn": 0.19, "Ga": 0.2}, "charges_of_unlike_sites_e": {"Cu1": -0.01, "Cu2": -0.01, "Cu3": -0.02, "Cu4": -0.02, "Cu5": 0.0, "Cu6": -0.08, "Cu7": -0.04}, "mean_basin_volumes_Å3": {"Cu": 11.7, "Zn": 11.7, "Ga": 12.7}}, "structure": {"cell": {"a": 8.329, "b": 5.155, "c": 8.758}, "sites": [["Cu", "2a", 0, 0, 0], ["Cu", "2a", 0, 0, 0.4997], ["Cu", "4c", 0.2473, 0, 0.1692], ["Cu", "4c", 0.2465, 0, 0.6693], ["Cu", "4d", 0, 0.2498, 0.2501], ["Cu", "4e", 0.5, 0.2498, 0.5908], ["Cu", "8f", 0.2466, 0.2496, 0.9204], ["Zn", "2b", 0.5, 0, 0.8412], ["Ga", "2b", 0.5, 0, 0.3411]], "relaxed_in": "r²SCAN", "starting_structure": "a calculated one from the Alexandria database"}, "ground_state": {"method": "r²SCAN", "program": "our DFT code", "energy_above_hull_meV_per_atom": 20, "magnetic_order": "none"}, "run_times": {"this_property": ["Our DFT code, r²SCAN single point with Bader charges (16 atoms, 1,200 k-points): 2.6 min on 16 vCPUs (Intel Xeon)."]}}